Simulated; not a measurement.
{"formula": "Ba2BiPuO6", "space_group": "C2/m", "property": "Bader charges", "method": {"name": "r²SCAN+U (U = 1 eV on Pu), with Bader's analysis of the density", "program": "our DFT code", "known_error": "In our tests on over 100 crystals, our DFT code's and VASP's mean charges of an element differed by 0.01 e in the median, and by about 0.3 e at most, in perchlorates, where our DFT code's match a calculation with all the electrons."}, "notes": ["A Bader charge is not an oxidation state: in a salt it's usually smaller, and in an alloy it also counts how the atoms share the space.", "Our own script averages the atoms' charges, and gives any maximum of the density on a bond between two like atoms of a non-metal or metalloid to those atoms.", "The values leave out spin–orbit coupling.", "The remaining notes are on the crystal's structure and ground state.", "With spin–orbit coupling a gap in r²SCAN+U is usually too narrow, so it needn't be nearer the real one than the gap without.", "r²SCAN+U can choose the wrong magnetic order, or give one to a crystal that really has none."], "caution": "The crystal's structure or ground state is in some doubt; see the notes after the results.", "values": {"mean_charges_e": {"Ba": 1.59, "Bi": 1.96, "Pu": 2.54, "O": -1.28}, "mean_basin_volumes_Å3": {"Ba": 24.2, "Bi": 16.9, "Pu": 14.6, "O": 14.9}}, "structure": {"cell": {"a": 10.724, "b": 6.195, "c": 6.263, "beta": 125.48}, "sites": [["Ba", "4i", 0.2497, 0, 0.7406], ["Bi", "2a", 0, 0, 0], ["Pu", "2d", 0, 0.5, 0.5], ["O", "4i", 0.2617, 0, 0.18], ["O", "8j", 0.0459, 0.259, 0.3077]], "relaxed_in": "r²SCAN+U (U = 1 eV on Pu)", "starting_structure": "a calculated one, made by putting other elements into a structure from the Materials Project or the Crystallography Open Database and relaxing it with the learned potential PET-OMat"}, "ground_state": {"method": "r²SCAN+U", "program": "our DFT code", "energy_above_hull_meV_per_atom": 0, "magnetic_order": "antiferromagnetic"}, "notes_on_the_results": {"notes": ["The remaining notes are on the crystal's structure and ground state.", "The ground state's moments on plutonium are the spins alone, without the orbital moments that spin–orbit coupling brings. The real moments on plutonium, and their order, may be quite different, or they may vanish."]}, "run_times": {"this_property": ["Our DFT code, r²SCAN+U single point with Bader charges (20 atoms, 108 k-points, spin-polarised): 51 s on 16 vCPUs (Intel Xeon)."]}}